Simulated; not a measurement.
{"formula": "C17H17BrO3", "space_group": "P-1", "property": "effective masses", "method": {"name": "r²SCAN+rVV10 without spin–orbit coupling or phonons, as the bare bands' conductivity masses, averaged over each edge's carriers at 300 K", "program": "The DFT code and BoltzTraP2 26.3.1"}, "notes": ["A carrier's mass is the harmonic mean over directions.", "The distance to the next band is the least at one k-point, among the states within 0.1 eV of the edge.", "A density-of-states mass gives the effective density of states at 300 K, and can lie under the conductivity mass where a band isn't parabolic.", "Values are capped at 50 mₑ. A heavier mass is only rough, and the interpolation's noise can make it far too light.", "Coordinates of k are in the reciprocal axes of the conventional cell.", "The remaining notes are on the crystal's structure and ground state.", "In a crystal of molecules, the gap in r²SCAN+rVV10 was typically 35 to 45% narrower than by G₀W₀ in our tests."], "structure": {"cell": {"a": 6.549, "b": 7.128, "c": 15.894, "alpha": 81.59, "beta": 80.26, "gamma": 75.38}, "sites": [["C", "2i", -0.0025, 0.2725, 0.121], ["C", "2i", 0.0083, 0.3711, 0.4141], ["C", "2i", 0.0538, 0.6851, 0.7292], ["C", "2i", 0.0915, 0.2343, 0.3391], ["C", "2i", 0.1221, 0.1971, 0.9702], ["C", "2i", 0.1205, 0.0249, 0.375], ["C", "2i", 0.1599, 0.475, 0.7114], ["C", "2i", 0.1632, 0.2556, 0.0445], ["C", "2i", 0.1892, 0.4823, 0.6138], ["C", "2i", 0.2232, 0.4332, 0.396], ["C", "2i", 0.2765, 0.1739, 0.8987], ["C", "2i", 0.3117, 0.2864, 0.3288], ["C", "2i", 0.3306, 0.9639, 0.4111], ["C", "2i", 0.362, 0.2913, 0.0466], ["C", "2i", 0.4713, 0.2144, 0.9022], ["C", "2i", 0.4677, 0.0961, 0.3577], ["C", "2i", 0.484, 0.7272, 0.025], ["H", "2i", 0.0298, 0.8358, 0.0309], ["H", "2i", 0.0223, 0.7043, 0.5217], ["H", "2i", 0.0498, 0.3833, 0.7406], ["H", "2i", 0.1702, 0.7729, 0.7262], ["H", "2i", 0.2062, 0.339, 0.593], ["H", "2i", 0.2059, 0.5857, 0.3696], ["H", "2i", 0.2462, 0.1217, 0.8425], ["H", "2i", 0.3082, 0.4193, 0.7389], ["H", "2i", 0.3107, 0.4071, 0.4509], ["H", "2i", 0.3316, 0.5354, 0.5856], ["H", "2i", 0.293, 0.994, 0.4786], ["H", "2i", 0.3685, 0.3495, 0.2651], ["H", "2i", 0.3322, 0.6962, 0.0226], ["H", "2i", 0.3991, 0.3328, 0.104], ["H", "2i", 0.3993, 0.8077, 0.4106], ["H", "2i", 0.414, 0.8777, 0.6074], ["H", "2i", 0.4446, 0.9738, 0.6988], ["O", "2i", -0.0074, 0.9251, 0.3789], ["O", "2i", 0.0757, 0.308, 0.1882], ["O", "2i", 0.1828, 0.7459, 0.8767], ["Br", "2i", 0.3136, 0.8122, 0.195]], "relaxed_in": "r²SCAN+rVV10", "starting_structure": "a measured one from the Crystallography Open Database"}, "values": {"electron_mass_mₑ": 6.4, "electron_masses_by_direction_mₑ": {"along [110]": 2.4, "at 6° from [1−10]": 19, "normal to the ab plane": "over 50"}, "electron_density_of_states_mass_mₑ": 6.2, "effective_density_of_conduction_states_at_300_K_per_cm3": 3.8e+20, "conduction_bottom_at": "zone-boundary point k = (0.5, 0.5, 0)", "distance_to_the_next_conduction_band_eV": 0.08, "hole_mass_mₑ": 8.1, "hole_masses_by_direction_mₑ": {"at 6° from [110]": 4.1, "at 11° from [1−10]": 7.9, "normal to the ab plane": "over 50"}, "hole_density_of_states_mass_mₑ": 6.0, "effective_density_of_valence_states_at_300_K_per_cm3": 3.7e+20, "valence_top_at": "zone-boundary point k = (0.5, 0, 0.5)", "distance_to_the_next_valence_band_eV": 0.07}, "ground_state": {"method": "r²SCAN+rVV10", "program": "dft", "energy_above_hull_meV_per_atom": 198, "magnetic_order": "none"}, "notes_on_the_results": {"notes": ["Electrons, whose edge lies at the zone-boundary point k = (0.5, 0.5, 0): 2.42 mₑ along [110], 19.3 at 6° from [1−10] and 420 normal to the ab plane, with a harmonic mean of 6.42. Their density-of-states mass, with all bands and valleys, is 6.17 mₑ. At the edge's own wavevector, the next band lies 0.37 eV higher. Among the states within 0.1 eV of the edge, that vertical distance falls to about 0.08 eV.", "Holes, whose edge lies at the zone-boundary point k = (0.5, 0, 0.5): 4.10 mₑ at 6° from [110], 7.91 at 11° from [1−10] and 3900 normal to the ab plane, with a harmonic mean of 8.09. Their density-of-states mass, with all bands and valleys, is 6.04 mₑ. At the edge's own wavevector, the next band lies 0.07 eV lower. Among the states within 0.1 eV of the edge, that vertical distance is no smaller.", "The remaining notes are on the crystal's structure and ground state.", "Its volume ends 7% smaller than in the measured structure from which it began. The calculation leaves out thermal and zero-point expansion."], "on_the_method": {"known_error": "We have no test on crystals of molecules or on bands as narrow as its electrons' and holes', whose masses depend strongly on the functional, and whose real carriers often hop as small polarons."}}, "run_times": {"this_property": ["r²SCAN+rVV10 single point with band energies, 6 runs (76 atoms, 16 k-points): from 17 s (bands at 1 k-point) to 80 s (bands at 320 k-points) on 16 vCPUs, summing to 4.7 min.", "BoltzTraP2, band interpolation and Boltzmann transport (76 atoms, 7 bands, 392 irreducible k-points): 4 s on 4 vCPUs (Intel Xeon).", "Together these used 75 vCPU-minutes."]}}